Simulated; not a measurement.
{"formula": "Sr2MgAu", "space_group": "Amm2", "property": "orbital make-up of the electronic states", "method": {"name": "r²SCAN, with Löwdin's projections of the states", "program": "our DFT code", "known_error": "In our tests on 61 crystals, our DFT code and VASP agreed within 0.05 eV on a centre and 1 point on a share nine times in ten, but another choice of orbitals often changes a share by 10 to 60% of itself, and typically moves a centre by 0.1 eV, or by 0.3 for an early metal's d and 0.7 for a metal's p."}, "notes": ["Our DFT code projects the states on free atoms' orbitals, made orthogonal by Löwdin's method, and our own script averages over energy, so counts and shares are approximate.", "A shell's centre is the mean energy of the middle 80% of its filled states, over all its element's atoms, and its marks are the means around their 10% and 90% points. Its count includes its share of the bonds, so a formally empty shell has one too.", "Energies are from the Fermi level, and states are counted down to −12 eV. A shell may have gaps between its marks, so its centre is a mean and needn't be a level. Weight in a distant band can pull a mark far out, and the centre too.", "Densities of states are of both spins, and are converged to about 5%, except beside narrow peaks and in dips. Those at the Fermi level are averaged over about 0.1 eV, so beside a steep edge they take in its tail.", "The empty d shell of Sr is projected on for the shares, and not for the counts.", "The d shell of Sr is wide enough to take in part of the neighbours' states, so its weight at the Fermi level can be too high.", "These states are calculated without spin–orbit coupling, which would split Au 5d."], "caution": "Some of these results are doubtful; see the notes after them.", "values": {"filled_shells": {"Au 5d": {"electrons_per_atom": 9.9, "centre_eV": -4.66, "lower_mark_eV": -4.9, "upper_mark_eV": -4.5}}, "states_at_the_fermi_level_per_eV_per_atom": 0.67, "mean_states_per_eV_per_atom_in_ranges_from_the_fermi_level": {"−1.5 to 0 eV": 0.47, "−0.3 to 0 eV": 0.63, "0 to 0.3 eV": 0.76, "0 to 1.5 eV": 0.99}, "shares_at_the_fermi_level_percent": {"Sr 4d": 56, "Au 5d": 1, "the rest": 43}, "states_at_the_fermi_level_per_eV_per_atom_of_its_element": {"Sr 4d": 0.75, "Au 5d": 0.038}}, "structure": {"cell": {"a": 4.619, "b": 4.782, "c": 12.22}, "sites": [["Sr", "2a", 0, 0, 0], ["Sr", "2b", 0.5, 0, 0.2912], ["Mg", "2a", 0, 0, 0.6981], ["Au", "2b", 0.5, 0, 0.5783]], "relaxed_in": "r²SCAN", "starting_structure": "a calculated one from the Alexandria database"}, "ground_state": {"method": "r²SCAN", "program": "our DFT code", "energy_above_hull_meV_per_atom": 66, "magnetic_order": "none"}, "notes_on_the_results": {"notes": ["Within 1.5 eV of the Fermi level the density of states, per eV and atom and averaged over about 0.1 eV, is highest (1.21) at +1.05 eV. Within 1.5 eV of the Fermi level it is lowest (0.17) at the lower end of that range.", "The rest of the states lies in shells that aren't named, such as most elements' outer s, or in no orbital, as between the atoms. At the Fermi level it is so large that the named shells are a poor description. Most metals' empty p shells aren't projected on, so their neighbours' counts and shares take in part of that weight."]}, "run_times": {"this_property": ["Our DFT code, r²SCAN single point with density of states, 2 runs (4 atoms, 8×8×8 k-mesh, 3,150-point k-mesh for the density of states): 25 to 27 s each on 16 vCPUs (AMD EPYC).", "Of these, the runs added for the analysis of the shells (methods run: r²SCAN) used 6.7 vCPU-minutes.", "Of these, the runs added for the analysis of the Fermi level (methods run: r²SCAN) used 7.2 vCPU-minutes.", "A calculation may also rest on runs that weren't added for it."]}}